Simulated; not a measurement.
{"formula": "Y3Zn3Ga8", "space_group": "Immm", "property": "electric field gradients and quadrupole couplings", "method": {"name": "r²SCAN", "program": "dft", "known_error": "In our tests on 74 crystals, 83 quadrupole couplings of various elements lay typically 10% from the measured ones, and within 25% four times in five, though small ones can be far off."}, "notes": ["The gradients are for atoms at rest. Vzz is the tensor's principal value of largest size. A coupling is the size of eQVzz/h, for the isotope's tabulated quadrupole moment Q (Stone, IAEA, INDC(NDS)-0833, 2021). A site's number counts its element's sites in the structure's order."], "caution": "Some of these results are doubtful; see the notes after them.", "values": {"sites": {"Y1": {"Vzz_1e21_V_per_m2": 1.67, "asymmetry": 0.31}, "Y2": {"Vzz_1e21_V_per_m2": 2.42, "asymmetry": 0.28}, "Zn1": {"Vzz_1e21_V_per_m2": 1.69, "asymmetry": 0.9, "isotope": "67Zn", "quadrupole_coupling_size_MHz": 4.98, "highest_NQR_line_MHz": 1.34}, "Zn2": {"Vzz_1e21_V_per_m2": -2.02, "asymmetry": 0.63, "isotope": "67Zn", "quadrupole_coupling_size_MHz": 5.96, "highest_NQR_line_MHz": 1.67}, "Ga1": {"Vzz_1e21_V_per_m2": 5.32, "asymmetry": 0.66, "Vzz_axis": "at 77° to its shortest bond (to Ga)", "isotope": "69Ga", "quadrupole_coupling_size_MHz": 22.0, "highest_NQR_line_MHz": 11.8}, "Ga2": {"Vzz_1e21_V_per_m2": 2.1, "asymmetry": 0.49, "Vzz_axis": "towards a neighbouring Ga", "isotope": "69Ga", "quadrupole_coupling_size_MHz": 8.68, "highest_NQR_line_MHz": 4.51}}}, "structure": {"cell": {"a": 4.182, "b": 9.751, "c": 12.514}, "sites": [["Y", "2a", 0, 0, 0], ["Y", "4i", 0, 0, 0.3132], ["Zn", "2d", 0.5, 0, 0.5], ["Zn", "4h", 0, 0.2062, 0.5], ["Ga", "8l", 0, 0.2808, 0.1383], ["Ga", "8l", 0, 0.371, 0.3409]], "relaxed_in": "r²SCAN", "starting_structure": "a calculated one from the Alexandria database"}, "ground_state": {"method": "r²SCAN", "program": "dft", "energy_above_hull_meV_per_atom": 42, "magnetic_order": "none"}, "notes_on_the_results": {"notes": ["By Löwdin's projections, Ga1's p orbital along the axis of Vzz holds 0.77 electrons, and the two across it 0.85 each on average; Ga2's p orbital along the axis of Vzz holds 0.75 electrons, and the two across it 0.82 each on average. These counts move charge from anions to cations, so they compare only between sites with like neighbours, and to about 0.03 electron. In our tests an imbalance of under 0.2 electron followed the gradient poorly.", "At Y1, Y2, Zn1 and Zn2, a coarser mesh of k-points may change the gradient by up to a quarter, or by 0.04 × 10²¹ V/m² where it is small.", "Where the asymmetry is near 1, Vzz's sign and axis say little."]}, "run_times": {"this_property": ["r²SCAN single point with electric field gradients, 2 runs (14 atoms): 15 s (375 k-points) and 28 s (675 k-points) on 16 vCPUs (AMD EPYC).", "r²SCAN single point (14 atoms, 375 k-points): 15 s on 16 vCPUs (AMD EPYC).", "Together these used 15 vCPU-minutes."]}}